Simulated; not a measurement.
{"formula": "Cs2LiYAt6", "space_group": "Fm-3m", "property": "spin–orbit splittings at the band edges", "method": {"name": "r²SCAN with spin–orbit coupling", "program": "dft", "known_error": "In our tests on 11 semiconductors with no atom heavier than tellurium, r²SCAN's split-off energies were typically 5% under the measured ones (in Carrier and Wei, arXiv:cond-mat/0403409), while its gaps are usually too narrow, and its spin splittings have had only one test against measurement (Sakano et al., arXiv:1205.3005)."}, "notes": ["The bands, and so the gap, were made self-consistent with spin–orbit coupling, with no atom moved.", "The crystal has an inversion, which with time reversal keeps every level twofold, so no band's spins are split.", "The remaining notes are on the crystal's structure and ground state.", "Nearly all the compounds of At from which the hull is built are copies of like elements' compounds, so a missing competing phase is likelier than usual.", "Spin–orbit coupling, left out unless a result names it, is strong in At. In our r²SCAN tests it raised four astatides' formation energies by 0.2 eV per At atom, lowered KAtF₄'s by as much, and narrowed the astatides' gaps by up to 0.9 eV.", "The gap in r²SCAN+rVV10 is typically 20 to 30% too narrow, by our tests.", "With spin–orbit coupling a gap in r²SCAN+rVV10 is usually too narrow, so it needn't be nearer the real one than the gap without."], "caution": "Some of these results are doubtful; see the notes after them.", "values": {"r²SCAN_gap_without_the_coupling_eV": 2.99, "r²SCAN_gap_with_the_coupling_eV": 2.4, "valence_top_at": "Γ", "conduction_bottom_at": "Γ", "valence_spin_splitting_meV": 0, "valence_spin_splitting_coefficient_α_eV_Å": 0, "conduction_spin_splitting_meV": 0, "conduction_spin_splitting_coefficient_α_eV_Å": 0}, "structure": {"cell": {"a": 12.193}, "sites": [["Cs", "8c", 0.25, 0.25, 0.25], ["Li", "4a", 0, 0, 0], ["Y", "4b", 0.5, 0.5, 0.5], ["At", "24e", 0.2469, 0, 0]], "relaxed_in": "r²SCAN+rVV10", "starting_structure": "a guess, made by putting other elements into another crystal's structure, with its cell estimated from like compounds, by learned potentials and a fit to DFT's volumes"}, "ground_state": {"method": "r²SCAN+rVV10", "program": "dft", "energy_above_hull_meV_per_atom": 13, "magnetic_order": "none"}, "notes_on_the_results": {"notes": ["Without the coupling, the valence edge at Γ is a threefold level. With it, the second pair of levels there lies under 1 meV lower than the first, and the third 58 meV lower. The closest fit to one threefold level has a split-off energy of 58 meV. That doesn't count as a value, since without the coupling another level lies 338 meV lower, and the coupling here may be strong enough to mingle the two.", "Without the coupling, the conduction edge at Γ is a threefold level. With it, the second pair of levels there lies under 1 meV higher than the first, and the third 95 meV higher. The closest fit to one threefold level has a split-off energy of 95 meV, with the reverse of the coupling's sign in p orbitals. That doesn't count as a value, since without the coupling another level lies 506 meV higher, and the coupling here may be strong enough to mingle the two."]}, "run_times": {"this_property": ["r²SCAN single point, 2 runs (10 atoms): 12 s (3×3×3 k-mesh) and 20 s (5×5×5 k-mesh) on 4 vCPUs (Intel Xeon).", "r²SCAN single point with band energies, 2 runs (10 atoms, 3×3×3 k-mesh): 12 s (bands at 2 k-points) and 27 s (bands at 22 k-points) on 4 vCPUs (Intel Xeon).", "r²SCAN+SOC single point with band energies (10 atoms, 3×3×3 k-mesh, with a search for the band edges over many further k-points): 3.3 min on 16 vCPUs (Intel Xeon).", "Together these used 57 vCPU-minutes."]}}